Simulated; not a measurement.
{"formula": "Ca2CrRuO6", "space_group": "C2/m", "property": "Mössbauer parameters", "of": {"nucleus": "99Ru"}, "method": {"name": "r²SCAN", "program": "dft", "known_error": "In our tests its isomer shifts missed 11 measured ones by 0.06 mm/s on average, of a range of 1.9."}, "notes": ["The parameters are for atoms at rest. Velocities are for the γ ray of 89.4 keV. They are calculated without the U, on the structure and in the magnetic order that r²SCAN+U gave. The coupling is eQVzz, for the excited level's tabulated quadrupole moment Q of +231 mb (Stone, IAEA, INDC(NDS)-0833, 2021).", "The hyperfine field rests on the calculated magnetic order, leaves out its orbital and dipolar parts, which can be as large, and isn't given as a value. In our tests on two oxides, with parallel spins, it was 0.9 and 2.9 times the measured one.", "The isomer shift is against Ru metal, from the density at the nucleus by a straight line that is fitted to the measured shifts of 11 sites. Four of those are complex ions, which we calculated in salts of our own choice. We haven't compared this nucleus's calculated couplings with measured ones.", "The gradients are those of the magnetic state, whose order, uneven filling of the orbitals or slight distortion can give a site a gradient or an asymmetry that the structure's symmetry forbids.", "The gradient at Ru depends on how its open d shell is filled, which spin–orbit coupling, left out here, can change. In our tests on four salts of Fe with nearly degenerate d orbitals, the splittings were mostly 1.6 to 3 times too large.", "Where the asymmetry is near 1, the signs and Vzz's axis say little.", "The remaining notes are on the crystal's structure and ground state.", "r²SCAN+U can choose the wrong magnetic order, or give one to a crystal that really has none."], "caution": "The crystal's structure or ground state is in some doubt; see the notes after the results.", "structure": {"cell": {"a": 9.318, "b": 5.39, "c": 5.431, "beta": 125.6}, "sites": [["Ca", "4i", 0.2502, 0, 0.7369], ["Cr", "2a", 0, 0, 0], ["Ru", "2d", 0, 0.5, 0.5], ["O", "4i", 0.2512, 0, 0.1624], ["O", "8j", 0.0488, 0.2502, 0.2996]], "relaxed_in": "r²SCAN+U (U = 1 eV on Cr)", "starting_structure": "a calculated one from the Alexandria database"}, "values": {"sites": {"Ru": {"isomer_shift_mm_per_s": 0.01, "quadrupole_coupling_mm_per_s": -0.03, "Vzz_1e21_V_per_m2": -0.36, "asymmetry": 0.94, "Vzz_axis": "at 31° to its shortest bond (to O)", "contact_hyperfine_field_T": null}}}, "ground_state": {"method": "r²SCAN+U", "program": "dft", "energy_above_hull_meV_per_atom": 17, "magnetic_order": "ferrimagnetic"}, "notes_on_the_results": {"notes": ["At Ru the calculation gives a contact hyperfine field of size 43.6 T.", "By Löwdin's projections, Ru's d orbitals hold 6.04 electrons, and dxy + dx²−y² − (dxz + dyz)/2 − dz² is +0.01, with z along the axis of Vzz. These counts move charge from anions to cations, so they compare only between sites with like neighbours, and to about 0.03 electron. A positive imbalance makes Vzz more positive, but uneven p orbitals, which aren't counted, often outweigh it.", "The remaining notes are on the crystal's structure and ground state.", "The crystal lies 17 meV per atom above another structure of this formula, one built by analogy with a form of Ca₂FeRuO₆, in space group P2_1/c.", "The crystal has moments on Ru, which has no U, and in our tests on such compounds the gap in r²SCAN+U was typically a third of HSE06's.", "The ground state leaves out spin–orbit coupling, which is strong on Ru, and can change or remove the moments, and with them the order and any gap."]}, "run_times": {"this_property": ["r²SCAN single point (10 atoms, 72 k-points, spin-polarised): 16 s on 4 vCPUs (Intel Xeon).", "r²SCAN single point (10 atoms, 7×7×7 k-mesh, spin-polarised): 16 s on 16 vCPUs (Intel Xeon).", "r²SCAN single point with electric field gradients (10 atoms, 7×7×7 k-mesh, spin-polarised): 26 s on 16 vCPUs (Intel Xeon).", "r²SCAN single point (10 atoms, 7×7×7 k-mesh, spin-polarised): 34 s on 16 vCPUs (Intel Xeon).", "Together these used 21 vCPU-minutes."]}}